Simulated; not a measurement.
{"formula": "In2VCl2F2", "space_group": "C2/m", "property": "magnetic ordering temperature, exchange couplings and magnons", "method": {"name": "r²SCAN+U+rVV10 (U = 1 eV on V) fit to collinear orders' energies, with a classical Monte Carlo", "program": "The DFT code and UppASD 6.0.2", "known_error": "On oxides and fluorides with a U it was mostly too low, and came within a quarter of the measured ordering temperature for 7 of 9 in our first test but only 1 of 11 in a second, where it gave 0.1 to 2 times the measured one, and it was far too high for a ferromagnetic iodide."}, "notes": ["The couplings are from the energies of collinear orders, with the relaxed crystal held. 14 runs were made, in cells of up to 28 atoms. The k-meshes have 18 to 48 points.", "The Curie–Weiss temperature is much rougher than an ordering temperature, and can have the wrong sign where couplings compete.", "A coupling's neighbours are the number of such pairs that an atom of its first site has, on average.", "With the same couplings, quantum spins S would have mean-field and Curie–Weiss temperatures (S + 1)/S times as large as these classical ones.", "With a U the couplings and magnons may still be too strong. Classical spins order too low, which can hide that in the temperature.", "The remaining notes are on the crystal's structure and ground state.", "In our tests on five chlorides and bromides, the gap in r²SCAN with a U was up to 1.5 eV too narrow. We have tested no fluoride, whose gap may be several eV too narrow.", "r²SCAN+U+rVV10 can choose the wrong magnetic order, or give one to a crystal that really has none."], "caution": "Some of these results are doubtful; see the notes after them.", "values": {"neel_temperature_K": null, "mean_field_temperature_K": 119, "curie_weiss_temperature_K": -122, "model_keeps_the_order": true, "magnon_bandwidth_meV": 20, "fastest_magnon_speed_km_per_s": 11, "mean_spins_with_what_they_induce_μB": {"V": 3.0}, "chief_couplings": [{"pair": "V–V", "distance_Å": 3.53, "neighbours": 2, "spins": "opposed", "J_meV": -15.6}, {"pair": "V–V", "distance_Å": 7.07, "neighbours": 2, "spins": "parallel", "J_meV": -0.21}]}, "structure": {"cell": {"a": 12.476, "b": 3.534, "c": 8.093, "beta": 123.74}, "sites": [["In", "4i", 0.1664, 0, 0.7277], ["V", "2a", 0, 0, 0], ["Cl", "4i", 0.4228, 0, 0.7413], ["F", "4i", 0.1801, 0, 0.0421]], "relaxed_in": "r²SCAN+U+rVV10 (U = 1 eV on V)", "starting_structure": "a calculated one from the Alexandria database"}, "ground_state": {"method": "r²SCAN+U+rVV10", "program": "dft", "energy_above_hull_meV_per_atom": 47, "magnetic_order": "antiferromagnetic"}, "notes_on_the_results": {"notes": ["They are fitted to E = −Σ J e·e over pairs of unit vectors, so a positive J favours parallel spins. There are 4 couplings, out to 7.2 Å, which take in those of longer bonds. Of the couplings, 2 are too small to tell from none, and taken as none. The fit misses the energies by 0.03 meV per spin, where those energies span 31 meV per spin.", "All of one atom's couplings add up to: V +30.8 meV. In such a sum each counts as positive where it favours this order. In the model, parallel spins lie 31 meV per spin above this order, with the structure held.", "In the model this order is stable against every small turn, so no spiral, canting or other order lies lower.", "In a classical Monte Carlo (UppASD) it orders at 4.1 K, against 119 K in mean field. Its couplings of over a twentieth of the strongest join the spins only into chains. The Monte Carlo's figure then rests on what little holds the order together, and on the shape of the sample that was simulated, so it isn't given as a value. Whether and where the real crystal orders would also depend on quantum fluctuations and on the anisotropy, which is left out.", "The magnons are from linear spin-wave theory without anisotropy. The long waves' speed in the slowest direction couldn't be settled."]}, "run_times": {"this_property": ["r²SCAN+U+rVV10 single point, 10 runs (spin-polarised): from 7 s (14 atoms, 36 k-points) to 27 s (28 atoms, 3×3×3 k-mesh) on 16 vCPUs (Intel Xeon), summing to 2.9 min.", "r²SCAN+U+rVV10 single point, 4 runs (14 atoms, spin-polarised): from 20 s (36 k-points) to 30 s (40 k-points) on 4 vCPUs (Intel Xeon), summing to 94 s.", "UppASD, classical Heisenberg Monte Carlo temperature scan with the model's ground state and spin waves (2 spins and 4 couplings per cell, supercells of some thousands of spins): 25 s on 16 vCPUs (AMD EPYC).", "Together these used 59 vCPU-minutes."]}}